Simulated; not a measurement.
{"formula": "Ca2RhGa6", "space_group": "C2/m", "property": "Bader charges", "method": {"name": "r²SCAN, with Bader's analysis of the density", "program": "our DFT code", "known_error": "In our tests on over 100 crystals, our DFT code's and VASP's mean charges of an element differed by 0.01 e in the median, and by about 0.3 e at most, in perchlorates, where our DFT code's match a calculation with all the electrons."}, "notes": ["A Bader charge is not an oxidation state: in a salt it's usually smaller, and in an alloy it also counts how the atoms share the space.", "Our own script averages the atoms' charges, and gives any maximum of the density on a bond between two like atoms of a non-metal or metalloid to those atoms.", "Electrons between the atoms, as in an electride, count as an atom's unless the density has a maximum there."], "structure": {"cell": {"a": 10.147, "b": 5.756, "c": 5.999, "beta": 106.13}, "sites": [["Ca", "4i", 0.3536, 0, 0.1469], ["Rh", "2a", 0, 0, 0], ["Ga", "4i", 0.1187, 0, 0.683], ["Ga", "8j", 0.1323, 0.2712, 0.3299]], "relaxed_in": "r²SCAN", "starting_structure": "a calculated one from the Alexandria database"}, "values": {"mean_charges_e": {"Ca": 1.35, "Rh": -1.04, "Ga": -0.28}, "mean_basin_volumes_Å3": {"Ca": 13.7, "Rh": 22.8, "Ga": 19.7}}, "ground_state": {"method": "r²SCAN", "program": "our DFT code", "energy_above_hull_meV_per_atom": 69, "magnetic_order": "none"}, "run_times": {"this_property": ["Our DFT code, r²SCAN single point with Bader charges (9 atoms, 540 k-points): 14 s on 16 vCPUs (AMD EPYC)."]}}